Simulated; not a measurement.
{"formula": "Cu2InSeS2", "space_group": "Cc", "property": "relaxed structure and formation energy", "method": {"name": "r²SCAN", "program": "dft", "known_error": "On compounds other than oxides and halides in our tests, it missed measured formation enthalpies by 0.06 eV per atom and volumes by 1.6% on average. Its competing phases and elements may have used any of our builds. Put on one zero, their energies agreed within 0.13 meV per atom in nine of ten, but about one magnetic run in fifty ended in another state."}, "notes": ["A learned potential took the relaxation's first steps, and DFT finished it. No distortion of lower symmetry was looked for, except any that an order of spins or orbitals brings, so the crystal may be unstable against one.", "The hull is built from a list of measured and predicted phases of these elements, in the same method. Most of those were relaxed by a learned potential and then loosely by DFT, which in a few left the potential's cell as it was.", "In our tests the cohesive energies of 22 transition metals missed by 0.4 eV per atom on average, and a compound carries its elements' errors in proportion.", "The states at the Fermi level are averaged over about 0.1 eV.", "A label such as Cu1 counts that element's sites, in the structure's order.", "Our list of phases has no other structure of this formula, so none was compared."], "values": {"formation_energy_eV_per_atom": -0.503, "energy_above_hull_meV_per_atom": 3, "cohesive_energy_eV_per_atom": 3.61, "band_gap_eV": 0.0, "states_at_fermi_level_per_eV_per_atom": 0.51, "unenhanced_sommerfeld_coefficient_mJ_per_K2_per_mol_of_atoms": 1.2, "density_g_per_cm3": 5.11, "volume_Å3_per_atom": 20.83, "magnetic_order": "none", "dimensions_of_bonding": 3, "is_polar": true, "nearest_neighbours_Å": {"Cu–S": 2.26, "Cu–Se": 2.39, "In–S": 2.48}, "neighbours": {"Cu1": "3 S (1 at 2.26, 1 at 2.27 and 1 at 2.32 Å) and 1 Se at 2.41 Å [CuS₃Se tetrahedron, angles 104 to 118°]", "Cu2": "2 S at 2.26 and 2.30 Å and 2 Se at 2.39 Å [CuS₂Se₂ tetrahedron, angles 107 to 114°]", "In": "3 S (1 at 2.48, 1 at 2.51 and 1 at 2.52 Å) and 1 Se at 2.58 Å [InS₃Se tetrahedron, angles 105 to 113°]", "Se": "3 Cu (2 at 2.39 and 1 at 2.41 Å) and 1 In at 2.58 Å", "S1": "3 Cu (2 at 2.26 and 1 at 2.27 Å) and 1 In at 2.48 Å", "S2": "2 Cu at 2.30 and 2.32 Å and 2 In at 2.51 and 2.52 Å"}, "shortest_distances_of_other_pairs_Å": {"Cu–Cu": 3.73, "Cu–In": 3.75, "In–In": 3.94}, "lowest_mixture_of_other_formulas": [{"formula": "Cu2InS3", "space_group": "Fdd2", "share_of_atoms": 0.667, "formation_energy_eV_per_atom": -0.535, "structure_is_from": "Alexandria"}, {"formula": "Cu2InSe3", "space_group": "Cc", "share_of_atoms": 0.333, "formation_energy_eV_per_atom": -0.449, "structure_is_from": "OQMD"}], "energy_above_that_mixture_meV_per_atom": 3}, "structure": {"cell": {"a": 6.781, "b": 11.669, "c": 6.738, "beta": 110.32}, "sites": [["Cu", "4a", 0, 0.0736, 0], ["Cu", "4a", 0.0056, 0.2457, 0.4799], ["In", "4a", 0.489, 0.0878, 0.4854], ["Se", "4a", 0.1323, 0.233, 0.8574], ["S", "4a", 0.0999, 0.0821, 0.3568], ["S", "4a", 0.1374, 0.4091, 0.3819]], "relaxed_in": "r²SCAN", "before_relaxation": {"source": "a calculated one from the Open Quantum Materials Database", "space_group": "Cc", "cell": {"a": 6.807, "b": 11.736, "c": 6.772, "beta": 109.93}, "sites": [["Cu", "4a", 0, 0.0738, 0], ["Cu", "4a", 0.0055, 0.2457, 0.4806], ["In", "4a", 0.4878, 0.0864, 0.4862], ["Se", "4a", 0.1322, 0.234, 0.8575], ["S", "4a", 0.0988, 0.082, 0.3555], ["S", "4a", 0.1386, 0.4081, 0.382]]}}, "notes_on_the_results": {"notes": ["Through its 1 Se and 3 S, Cu1 shares corners with 7 Cu (Cu–S/Se–Cu 111 to 116°) and 5 In. Through its 2 Se and 2 S, Cu2 shares corners with 7 Cu (Cu–S/Se–Cu 108 to 116°) and 5 In. Through its 1 Se and 3 S, In shares corners with 10 Cu and 2 In (In–S–In 103°).", "The formation energy is relative to fcc Cu, tetragonal In, trigonal Se and orthorhombic S₈.", "The relaxed crystal is itself among the listed phases, one from OQMD.", "No lower state came from starting with parallel or opposed spins."]}, "run_times": {"relaxation_and_ground_state": ["The learned potential PET-MAD, first guess at the structure, which DFT may not use (12 atoms): 8 s on 4 vCPUs (AMD EPYC).", "r²SCAN single point, 7 runs (12 atoms): from 21 s (135 k-points, light settings) to 58 s (160 k-points, light settings) on 4 vCPUs, summing to 4.6 min.", "r²SCAN single point, 5 runs (spin-polarised, light settings): from 14 s (12 atoms, 135 k-points) to 53 s (24 atoms, 80 k-points) on 16 vCPUs, summing to 2.7 min.", "r²SCAN relaxation (12 atoms, 180 k-points, 4 steps): 34 s on 16 vCPUs (Intel Xeon).", "r²SCAN single point with band energies (12 atoms, 192 k-points, bands at 272 k-points): 4 s on one H100 GPU.", "Together these used 71 vCPU-minutes and 4 s of an H100."]}}